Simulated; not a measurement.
{"formula": "NaMo3O4(PO4)3", "space_group": "P-1", "property": "effective masses", "method": {"name": "r²SCAN+U without spin–orbit coupling or phonons, as the bare bands' conductivity masses, averaged over each edge's carriers at 300 K", "program": "The DFT code and BoltzTraP2 26.3.1"}, "notes": ["A carrier's mass is the harmonic mean over directions.", "The distance to the next band is the least at one k-point, among the states within 0.1 eV of the edge.", "A density-of-states mass is that of one band with both spins which would hold as many carriers.", "The moments are held in their order, which a real crystal may have lost at 300 K. Another order, even of nearly the same energy, can halve or double a heavy mass.", "Values are capped at 50 mₑ. A heavier mass is only rough, and the interpolation's noise can make it far too light.", "These masses can depend strongly on the U, and with the same U two codes differed by a quarter in one of our tests. Real carriers in such a crystal may hop as small polarons, which are left out.", "Coordinates of k are in the reciprocal axes of the conventional cell.", "The remaining notes are on the crystal's structure and ground state.", "The gap in r²SCAN+U may be too narrow, but a U on Mo or W can also open a gap in a crystal that is really a metal.", "r²SCAN+U can choose the wrong magnetic order, or give one to a crystal that really has none.", "A U can give moments to a compound with one d electron that really has none, as it does the metal SrVO₃, and VO₂, whose ions really pair."], "caution": "Some of these results are doubtful; see the notes after them.", "values": {"electron_mass_mₑ": 8.4, "electron_masses_by_direction_mₑ": {"at 6° from a": 3.3, "at 10° from the normal to the ac plane": 19, "normal to the ab plane": "over 50"}, "electron_density_of_states_mass_mₑ": 8.4, "effective_density_of_conduction_states_at_300_K_per_cm3": 6.1e+20, "conduction_bottom_at": "zone-boundary point k = (0.5, 0, 0.5)", "distance_to_the_next_conduction_band_of_its_spin_eV": 0.0, "distance_to_the_conduction_bottom_of_the_other_spin_eV": 0.02, "hole_mass_mₑ": 6.0, "hole_masses_by_direction_mₑ": {"at 2° from a": 2.1, "at 6° from b": 43, "at 2° from the normal to the ab plane": "over 50"}, "hole_density_of_states_mass_mₑ": 4.7, "effective_density_of_valence_states_at_300_K_per_cm3": 2.5e+20, "valence_top_at": "zone-boundary point k = (0, 0.5, 0)", "distance_to_the_next_valence_band_of_its_spin_eV": 0.18, "distance_to_the_valence_top_of_the_other_spin_eV": 0.07}, "structure": {"cell": {"a": 6.421, "b": 7.596, "c": 12.842, "alpha": 79.6, "beta": 78.93, "gamma": 82.52}, "sites": [["Na", "2i", 0.0909, 0.3117, 0.3252], ["Mo", "2i", 0.0863, 0.2536, 0.8375], ["Mo", "2i", 0.2966, 0.7871, 0.4613], ["Mo", "2i", 0.4372, 0.7956, 0.8542], ["P", "2i", 0.0769, 0.1613, 0.1021], ["P", "2i", 0.1892, 0.1484, 0.5795], ["P", "2i", 0.4399, 0.5141, 0.6839], ["O", "2i", 0.0197, 0.248, 0.5138], ["O", "2i", 0.0811, 0.9603, 0.101], ["O", "2i", 0.1029, 0.5773, 0.1806], ["O", "2i", 0.1226, 0.2656, 0.9885], ["O", "2i", 0.1372, 0.7648, 0.835], ["O", "2i", 0.1209, 0.1739, 0.6964], ["O", "2i", 0.2116, 0.9455, 0.5797], ["O", "2i", 0.2497, 0.1933, 0.1641], ["O", "2i", 0.2789, 0.5912, 0.6105], ["O", "2i", 0.2935, 0.9669, 0.3645], ["O", "2i", 0.3418, 0.3891, 0.7837], ["O", "2i", 0.3584, 0.5821, 0.3756], ["O", "2i", 0.3602, 0.0206, 0.8576], ["O", "2i", 0.3957, 0.231, 0.5264], ["O", "2i", 0.4037, 0.6901, 0.9809], ["O", "2i", 0.4791, 0.332, 0.2726]], "relaxed_in": "r²SCAN+U (U = 2.7 eV on Mo)", "starting_structure": "a measured one from the Crystallography Open Database"}, "ground_state": {"method": "r²SCAN+U", "program": "dft", "energy_above_hull_meV_per_atom": 3, "magnetic_order": "ferrimagnetic"}, "notes_on_the_results": {"notes": ["Electrons, whose edge lies at the zone-boundary point k = (0.5, 0, 0.5): 3.30 mₑ at 6° from a, 19.3 at 10° from the normal to the ac plane and 440 normal to the ab plane, with a harmonic mean of 8.41. Their density-of-states mass, that of one band with both spins which would hold as many carriers as all their valleys do, is 8.40 mₑ. At the edge's own wavevector, the next band of its spin lies 0.01 eV higher. Among the states within 0.1 eV of the edge, that vertical distance falls to zero. The other spin's edge lies about 0.02 eV higher.", "Holes, whose edge lies at the zone-boundary point k = (0, 0.5, 0): 2.13 mₑ at 2° from a, 42.8 at 6° from b and 210 at 2° from the normal to the ab plane, with a harmonic mean of 6.04. Their density-of-states mass, that of one band with both spins which would hold as many carriers as all their valleys do, is 4.68 mₑ. At the edge's own wavevector, the next band of its spin lies 0.26 eV lower. Among the states within 0.1 eV of the edge, that vertical distance falls to about 0.18 eV. The other spin's edge lies about 0.07 eV lower.", "The remaining notes are on the crystal's structure and ground state.", "Its opposed Mo moments are equal, as in an antiferromagnet, and it counts as ferrimagnetic only because no symmetry relates their sites."], "on_the_method": {"known_error": "We have no test on magnets or on bands as narrow as its electrons' and holes', whose masses depend strongly on the functional and the U, and whose real carriers often hop as small polarons."}}, "run_times": {"this_property": ["r²SCAN+U single point with band energies, 4 runs (46 atoms, 96 k-points, spin-polarised): from 1.8 min (bands at 55 k-points) to 3.7 min (bands at 320 k-points) on 16 vCPUs (AMD EPYC), summing to 12 min.", "BoltzTraP2, band interpolation and Boltzmann transport (46 atoms, 9 bands, 309 irreducible k-points): 5 s on 4 vCPUs (AMD EPYC).", "Together these used 3.2 vCPU-hours."]}}